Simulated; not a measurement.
{"formula": "NaCaFe2Cl8", "space_group": "P-1", "property": "effective masses", "method": {"name": "r²SCAN+U+rVV10 without spin–orbit coupling or phonons, as the bare bands' conductivity masses, averaged over each edge's carriers at 300 K", "program": "The DFT code and BoltzTraP2 26.3.1"}, "notes": ["A carrier's mass is the harmonic mean over directions.", "The distance to the next band is the least at one k-point, among the states within 0.1 eV of the edge.", "The moments are held in their order, which a real crystal may have lost at 300 K. Another order, even of nearly the same energy, can halve or double a heavy mass.", "Values are capped at 50 mₑ. A heavier mass is only rough, and the interpolation's noise can make it far too light.", "These masses can depend strongly on the U, and with the same U two codes differed by a quarter in one of our tests. Real carriers in such a crystal may hop as small polarons, which are left out.", "The remaining notes are on the crystal's structure and ground state.", "In our tests on five chlorides and bromides, the gap in r²SCAN with a U was up to 1.5 eV too narrow.", "r²SCAN+U+rVV10 can choose the wrong magnetic order, or give one to a crystal that really has none.", "With a U, an order of the d orbitals can distort a crystal far more than it really does."], "caution": "Some of these results are doubtful; see the notes after them.", "values": {"electron_mass_mₑ": 15, "electron_masses_by_direction_mₑ": {"along c": 6.3, "at 16° from the normal to the ac plane": 34, "at 16° from a": "over 50"}, "electron_density_of_states_mass_mₑ": 8.0, "effective_density_of_conduction_states_at_300_K_per_cm3": 5.6e+20, "distance_to_the_next_conduction_band_of_its_spin_eV": 1.63, "hole_mass_mₑ": 31, "hole_masses_by_direction_mₑ": {"at 2° from c": 14, "at 5° from b": 47, "normal to the bc plane": "over 50"}, "hole_density_of_states_mass_mₑ": 12, "effective_density_of_valence_states_at_300_K_per_cm3": 1e+21, "distance_to_the_next_valence_band_of_its_spin_eV": 0.98}, "structure": {"cell": {"a": 6.379, "b": 6.409, "c": 8.9, "alpha": 87.44, "beta": 85.43, "gamma": 62.21}, "sites": [["Na", "1a", 0, 0, 0], ["Ca", "1b", 0, 0, 0.5], ["Fe", "2i", 0.2531, 0.3663, 0.7669], ["Cl", "2i", 0.0687, 0.628, 0.3299], ["Cl", "2i", 0.2533, 0.724, 0.7389], ["Cl", "2i", 0.2573, 0.2498, 0.0066], ["Cl", "2i", 0.4094, 0.9264, 0.343]], "relaxed_in": "r²SCAN+U+rVV10 (U = 2.5 eV on Fe)", "starting_structure": "a calculated one from the Alexandria database"}, "ground_state": {"method": "r²SCAN+U+rVV10", "program": "dft", "energy_above_hull_meV_per_atom": 119, "magnetic_order": "antiferromagnetic", "kind_of_order_is_decided_in_this_method": false}, "notes_on_the_results": {"notes": ["Electrons: 6.30 mₑ along c, 34.2 at 16° from the normal to the ac plane and 100 at 16° from a, with a harmonic mean of 15.2. Their density-of-states mass, with all bands and valleys, is 7.95 mₑ. At the edge's own wavevector, the next band of its spin lies 1.71 eV higher. Among the states within 0.1 eV of the edge, that vertical distance falls to about 1.63 eV.", "Holes: 13.7 mₑ at 2° from c, 47.2 at 5° from b and 520 normal to the bc plane, with a harmonic mean of 31.1. Their density-of-states mass, with all bands and valleys, is 11.9 mₑ. At the edge's own wavevector, the next band of its spin lies 1.27 eV lower. Among the states within 0.1 eV of the edge, that vertical distance falls to about 0.98 eV.", "The real crystal may be a metal, without these band edges.", "The magnetic cell is twice as large as the crystal's primitive cell. That folds the bands, so the next band can be the same one, brought from another wavevector.", "The remaining notes are on the crystal's structure and ground state.", "The crystal's relaxation began in space group P-3 with 12 atoms in the primitive cell, and didn't keep that symmetry.", "The magnetic order is undecided, since the lowest states are too close to rank with confidence."], "on_the_method": {"known_error": "We have no test on magnets or on bands as narrow as its electrons' and holes', whose masses depend strongly on the functional and the U, and whose real carriers often hop as small polarons."}}, "run_times": {"this_property": ["r²SCAN+U+rVV10 single point with band energies, 4 runs (24 atoms, 160 k-points, spin-polarised): from 59 s (bands at 134 k-points) to 3.5 min (bands at 320 k-points) on 16 vCPUs, summing to 8.7 min.", "BoltzTraP2, band interpolation and Boltzmann transport (24 atoms, 4 bands, 140 irreducible k-points): 2 s on 4 vCPUs (AMD EPYC).", "Together these used 2.3 vCPU-hours."]}}